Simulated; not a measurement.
{"formula": "CaPd3Sb2", "space_group": "C2/m", "property": "optical response and colour of a metal", "method": {"name": "r²SCAN", "program": "dft", "known_error": "In our tests on 21 metals, its reflectance near 633 nm missed the measured one by 4 percentage points in the median, but by 19 to 28 in copper, TiN and AuAl₂, and in an earlier test by 38 in VN."}, "notes": ["The spectrum is that of independent particles, without local fields or spin–orbit coupling. The free electrons' damping isn't calculated, but taken as 0.1 eV. The transitions between bands are smeared by 0.1 eV, and their lifetimes, which would smooth peaks and dips, are left out.", "A reflectance is a flat surface's at normal incidence, and the colour is that of its mirror reflection in daylight. They and ε are means over polarisations. The film is free-standing and has that mean ε, and the sunlight is AM1.5G. The sphere is far smaller than the wavelength, and a value for a range is a mean over photon energy.", "The lowest plasmon is taken as the first energy at which ε₁ rises through zero with an ε₂ under 2, or under 5 if that zero is sharp. The strongest peak of energy loss can lie far higher. Over 8 eV ε₁ often grazes zero, so the plasmon can be many eV wide, and another zero could have counted. Its energy hasn't been tested against measurement."], "caution": "The crystal's structure or ground state is in some doubt; see the notes after the results.", "structure": {"cell": {"a": 16.342, "b": 4.531, "c": 6.746, "beta": 104.02}, "sites": [["Ca", "4i", 0.1196, 0, 0.1597], ["Pd", "4i", 0.0701, 0, 0.6746], ["Pd", "4i", 0.3061, 0, 0.0924], ["Pd", "4i", 0.3617, 0, 0.5087], ["Sb", "4i", 0.232, 0, 0.6986], ["Sb", "4i", 0.4849, 0, 0.2218]], "relaxed_in": "r²SCAN", "starting_structure": "a calculated one from the Alexandria database"}, "values": {"unscreened_plasma_energy_of_free_electrons_eV": 3.9, "least_unscreened_plasma_energy_over_polarisations_eV": 2.97, "polarisation_of_plasmon_and_onset": "in the direction in which the crystal conducts best", "lowest_plasmon_eV": 13.18, "interband_onset_eV": null, "reflectance_percent": {"450 nm": 38, "550 nm": 44, "633 nm": 53, "650 nm": 55}, "permittivity_at_633_nm": {"ε1": -3.9, "ε2": 11}, "interband_ε2": {"0.5 eV": 63, "0.75 eV": 42, "1 eV": 34, "1.25 eV": 26, "1.5 eV": 18, "2 eV": 10, "3 eV": 11, "5 eV": 6.6}, "plasmonic_quality_−ε1/ε2_at_633_nm": 0.36, "colour_CIELAB": {"L*": 73, "a*": 5, "b*": 7, "C*": 9}, "sunlight_absorbed_by_an_opaque_piece_percent": 43, "daylight_through_a_10_nm_film_percent": 41, "width_of_hyperbolic_range_eV": 0.0, "absorption_of_a_small_sphere_in_water_um2_per_um3": {"400 to 700 nm": 23, "700 to 1350 nm": 6.2}, "mean_interband_ε2_from_800_to_2500_nm": 35}, "ground_state": {"method": "r²SCAN", "program": "dft", "energy_above_hull_meV_per_atom": 38, "magnetic_order": "none"}, "notes_on_the_results": {"notes": ["The free electrons' plasma energy is 3.90 eV (4.6 along b, 4.0 at 15° from a and 3.0 at 29° from c). The plasmon is given for light polarised in the direction in which the crystal conducts best. That polarisation's ε₁ first rises through zero at 2.16 eV, but with an ε₂ of 8.2 that is too damped to count as a plasmon. The lowest zero that is sharp, or has little loss, is the plasmon at 13.18 eV.", "For light polarised in the direction in which the crystal conducts best, the ε₂ of the transitions between bands is already over 1 at 0.3 eV, the lowest energy that is looked at, so no onset is given. A clear window, in which it stays under 1 just above the plasmon, is looked for only where the plasmon lies under 5 eV.", "At 633 nm, by axis, ε is −7.4 + 9.7i at 35° from c, −2.3 + 8.8i along b and −2.1 + 14i at 49° from a. Depending on the polarisation, the reflectance runs from 47 to 62%, a contrast of 15 points.", "The absorption of a small sphere of it in water has no strong, clear peak between 0.5 and 5 eV, but rises to 63 μm² per μm³ by 5 eV. The sphere's plasmon needs ε₁ near −3.5 and a small ε₂.", "From 2.16 eV to 6.65 eV, ε₁ is negative for one polarisation and positive for another, and that is the widest of several such stretches. But to count as hyperbolic it has to be larger in size than ε₂ in both, and no such range is 0.05 eV wide. Within that stretch it comes nearest at 2.56 eV, where ε is −2.4 + 9.4i at 3° from c and 2.6 + 8.2i along b.", "The remaining notes are on the crystal's structure and ground state.", "The crystal lies 38 meV per atom above another structure of this formula, one from Alexandria in space group C2/m too but with its atoms arranged differently."]}, "run_times": {"this_property": ["r²SCAN single point with independent-particle optics (12 atoms, 240 k-points, 120-point k-mesh for the optics, 206 bands, k·p interpolation between the k-points): 71 s on 16 vCPUs (Intel Xeon)."]}}